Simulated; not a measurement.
{"formula": "PrMgSn", "space_group": "I4/mmm", "property": "Mössbauer parameters", "of": {"nucleus": "119Sn"}, "method": {"name": "r²SCAN", "program": "our DFT code", "known_error": "In our tests its isomer shifts missed 27 measured ones by 0.12 mm/s on average, and its splittings were typically a quarter off, and too large for tin(II)."}, "notes": ["The parameters are for atoms at rest. Velocities are for the γ ray of 23.87 keV. The splitting has the sign of eQVzz, for the excited level's tabulated quadrupole moment Q of −132 mb (Stone, IAEA, INDC(NDS)-0833, 2021).", "The isomer shift is against CaSnO₃ or SnO₂, from the density at the nucleus by a straight line that is fitted to the measured shifts of 27 sites. How well it ranks similar crystals hasn't been tested. Any hyperfine field from the 4f moments of Pr is left out.", "Spin–orbit coupling is left out, which can move the gradients at and beside Sn. In our tests it moved some heavy elements' by next to nothing, and Bi's in Bi₂Se₃ by over half.", "The remaining notes are on the crystal's structure and ground state.", "Pr is calculated as trivalent, with its 4f electrons held in the core, so their moment and levels are left out. Its PAW file is pslibrary's, regenerated with an added f projector that was set by agreement with VASP.", "The ground state's values with spin–orbit coupling are our DFT code's without it, plus the changes that VASP finds in r²SCAN, since our DFT code can't add it with our PAW files that hold 4f electrons in the core."], "caution": "The crystal's structure or ground state is in some doubt; see the notes after the results.", "values": {"sites": {"Sn": {"isomer_shift_mm_per_s": 1.91, "quadrupole_splitting_mm_per_s": -0.57, "Vzz_1e21_V_per_m2": 6.88, "asymmetry": 0, "Vzz_axis": "along c (towards a neighbouring Pr)"}}}, "structure": {"cell": {"a": 4.53, "c": 16.309}, "sites": [["Pr", "4e", 0, 0, 0.1647], ["Mg", "4c", 0, 0.5, 0], ["Sn", "4e", 0, 0, 0.3677]], "relaxed_in": "r²SCAN", "starting_structure": "a calculated one from the Materials Project"}, "ground_state": {"method": "r²SCAN", "program": "our DFT code", "energy_above_hull_meV_per_atom": 0, "magnetic_order_without_4f_moments": "none"}, "notes_on_the_results": {"notes": ["By Löwdin's projections, Sn's valence shell holds 1.49 s and 3.54 p electrons, of which the p orbital along the axis of Vzz holds 1.19 electrons, and the two across it 1.17 each on average. These counts move charge from anions to cations, so they compare only between sites with like neighbours, and to about 0.03 electron. In our tests an imbalance of under 0.2 electron followed the gradient poorly. In a few test crystals an s electron was worth about +3.6 mm/s of shift, and a p electron −0.4.", "The remaining notes are on the crystal's structure and ground state.", "Learned potentials relaxed some other structures of this formula and put them higher, and DFT didn't calculate them, so one may still be lower."]}, "run_times": {"this_property": ["Our DFT code, r²SCAN single point with electric field gradients (6 atoms, 2,352 k-points): 8 s on 16 vCPUs (AMD EPYC).", "Our DFT code, r²SCAN single point with electric field gradients (6 atoms, 1,125 k-points): 15 s on 4 vCPUs (AMD EPYC).", "Our DFT code, r²SCAN single point (6 atoms, 512 k-points): 10 s on 4 vCPUs (AMD EPYC).", "Together these used 3.8 vCPU-minutes."]}}